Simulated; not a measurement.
{"formula": "Sc3RhGaAl2Sn2", "space_group": "Amm2", "property": "optical response and colour of a metal", "method": {"name": "r²SCAN", "program": "dft", "known_error": "In our tests on 21 metals, its reflectance near 633 nm missed the measured one by 4 percentage points in the median, but by 19 to 28 in copper, TiN and AuAl₂, and in an earlier test by 38 in VN."}, "notes": ["The spectrum is that of independent particles, without local fields or spin–orbit coupling. The free electrons' damping isn't calculated, but taken as 0.1 eV. The transitions between bands are smeared by 0.1 eV, and their lifetimes, which would smooth peaks and dips, are left out.", "A reflectance is a flat surface's at normal incidence, and the colour is that of its mirror reflection in daylight. They and ε are means over polarisations. The film is free-standing and has that mean ε, and the sunlight is AM1.5G. The sphere is far smaller than the wavelength, and a value for a range is a mean over photon energy. The dip is the lowest clear local minimum from 390 to 750 nm, and its place is only rough.", "The lowest plasmon is taken as the first energy at which ε₁ rises through zero with an ε₂ under 2, or under 5 if that zero is sharp. The strongest peak of energy loss can lie far higher. Over 8 eV ε₁ often grazes zero, so the plasmon can be many eV wide, and another zero could have counted. Its energy hasn't been tested against measurement."], "structure": {"cell": {"a": 4.16, "b": 12.013, "c": 6.986}, "sites": [["Sc", "2a", 0, 0, 0], ["Sc", "4d", 0, 0.1962, 0.4091], ["Rh", "2a", 0, 0, 0.6112], ["Ga", "2b", 0.5, 0, 0.3801], ["Al", "4e", 0.5, 0.112, 0.7201], ["Sn", "4e", 0.5, 0.1672, 0.1063]], "relaxed_in": "r²SCAN", "starting_structure": "a calculated one from the Open Quantum Materials Database"}, "values": {"unscreened_plasma_energy_of_free_electrons_eV": 2.93, "polarisation_of_plasmon_and_onset": "none, as they are those of the mean ε", "lowest_plasmon_eV": 15.01, "interband_onset_eV": null, "reflectance_percent": {"450 nm": 50, "550 nm": 47, "633 nm": 51, "650 nm": 52}, "permittivity_at_633_nm": {"ε1": 5.3, "ε2": 21}, "dip_in_reflectance": {"wavelength_nm": 570, "reflectance_percent": 45}, "interband_ε2": {"0.5 eV": 16, "0.75 eV": 14, "1 eV": 20, "1.25 eV": 19, "1.5 eV": 21, "2 eV": 19, "3 eV": 19, "5 eV": 9.5}, "colour_CIELAB": {"L*": 75, "a*": 1, "b*": -2, "C*": 2}, "sunlight_absorbed_by_an_opaque_piece_percent": 50, "daylight_through_a_10_nm_film_percent": 23, "width_of_hyperbolic_range_eV": 0.0, "absorption_of_a_small_sphere_in_water_um2_per_um3": {"400 to 700 nm": 11, "700 to 1350 nm": 3.9}, "mean_interband_ε2_from_800_to_2500_nm": 18}, "ground_state": {"method": "r²SCAN", "program": "dft", "energy_above_hull_meV_per_atom": 51, "magnetic_order": "none"}, "notes_on_the_results": {"notes": ["The free electrons' plasma energy is 2.93 eV (2.9 along a, 3.0 along b and 2.9 along c). The mean ε₁ first rises through zero at 0.60 eV, but with an ε₂ of 16 that is too damped to count as a plasmon. The lowest zero that is sharp, or has little loss, is the plasmon at 15.01 eV.", "Up to 8 eV, the mean ε₂ of the transitions between bands has a local peak of 24 at 1.8 eV. It is already over 1 at 0.3 eV, the lowest energy that is looked at, so no onset is given. A clear window, in which it stays under 1 just above the plasmon, is looked for only where the plasmon lies under 5 eV.", "At 633 nm, depending on the polarisation, it reflects 54% along a, 49% along b and 50% along c, a contrast of 5 points.", "Between 0.5 and 5 eV, a small sphere of it in water absorbs with its most prominent peak at 2.08 eV, where its cross-section for each volume is 9.9 μm² per μm³ and ε is 2.4 + 14i for the polarisation that absorbs most. By 5 eV that cross-section has risen further, to 56. The sphere's plasmon needs ε₁ near −3.5 and a small ε₂.", "From 3.39 eV to 3.60 eV, ε₁ is negative for one polarisation and positive for another, and that is the widest of several such stretches. But to count as hyperbolic it has to be larger in size than ε₂ in both, and no such range is 0.05 eV wide. Within that stretch it comes nearest at 3.52 eV, where ε is 0.32 + 16i along a, −1.4 + 20i along b and −0.08 + 18i along c."]}, "run_times": {"this_property": ["r²SCAN single point with independent-particle optics (9 atoms, 360 k-points, 180-point k-mesh for the optics, 122 bands, k·p interpolation between the k-points): 97 s on 4 vCPUs (Intel Xeon)."]}}